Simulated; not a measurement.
{"formula": "LaIrGe2", "space_group": "Immm", "property": "optical response and colour of a metal", "method": {"name": "r²SCAN", "program": "dft", "known_error": "In our tests on 21 metals, its reflectance near 633 nm missed the measured one by 4 percentage points in the median, but by 19 to 28 in copper, TiN and AuAl₂, and in an earlier test by 38 in VN."}, "notes": ["The spectrum is that of independent particles, without local fields or spin–orbit coupling. The free electrons' damping isn't calculated, but taken as 0.1 eV. The transitions between bands are smeared by 0.1 eV, and their lifetimes, which would smooth peaks and dips, are left out.", "A reflectance is a flat surface's at normal incidence, and the colour is that of its mirror reflection in daylight. They and ε are means over polarisations. The film is free-standing and has that mean ε, and the sunlight is AM1.5G. The sphere is far smaller than the wavelength, and a value for a range is a mean over photon energy. The dip is the lowest clear local minimum from 390 to 750 nm, and its place is only rough.", "r²SCAN misplaces the f levels of La, so the transitions from or to them are unreliable.", "The lowest plasmon is taken as the first energy at which ε₁ rises through zero with an ε₂ under 2, or under 5 if that zero is sharp. The strongest peak of energy loss can lie far higher. Over 8 eV ε₁ often grazes zero, so the plasmon can be many eV wide, and another zero could have counted. Its energy hasn't been tested against measurement."], "structure": {"cell": {"a": 4.455, "b": 9.033, "c": 16.316}, "sites": [["La", "4g", 0, 0.2418, 0], ["La", "4i", 0, 0, 0.2082], ["Ir", "8l", 0, 0.2461, 0.3533], ["Ge", "4i", 0, 0, 0.4216], ["Ge", "4j", 0.5, 0, 0.0775], ["Ge", "8l", 0, 0.3442, 0.198]], "relaxed_in": "r²SCAN", "starting_structure": "a calculated one from the Alexandria database"}, "values": {"unscreened_plasma_energy_of_free_electrons_eV": 2.88, "least_unscreened_plasma_energy_over_polarisations_eV": 1.99, "polarisation_of_plasmon_and_onset": "along a", "lowest_plasmon_eV": 15.4, "interband_onset_eV": null, "reflectance_percent": {"450 nm": 44, "550 nm": 43, "633 nm": 43, "650 nm": 44}, "permittivity_at_633_nm": {"ε1": 5.9, "ε2": 14}, "dip_in_reflectance": {"wavelength_nm": 580, "reflectance_percent": 41}, "interband_ε2": {"0.5 eV": 43, "0.75 eV": 29, "1 eV": 27, "1.25 eV": 18, "1.5 eV": 17, "2 eV": 13, "3 eV": 13, "5 eV": 12}, "colour_CIELAB": {"L*": 71, "a*": -1, "b*": -2, "C*": 2}, "sunlight_absorbed_by_an_opaque_piece_percent": 51, "daylight_through_a_10_nm_film_percent": 29, "width_of_hyperbolic_range_eV": 0.0, "absorption_of_a_small_sphere_in_water_um2_per_um3": {"400 to 700 nm": 12, "700 to 1350 nm": 6.7}, "mean_interband_ε2_from_800_to_2500_nm": 25}, "ground_state": {"method": "r²SCAN", "program": "dft", "energy_above_hull_meV_per_atom": 28, "magnetic_order": "none"}, "notes_on_the_results": {"notes": ["The free electrons' plasma energy is 2.88 eV (4.1 along a, 2.0 along b and 2.1 along c). The plasmon is given for light polarised along a, where the crystal conducts best. That polarisation's ε₁ first rises through zero at 1.28 eV, but with an ε₂ of 12 that is too damped to count as a plasmon. The lowest zero that is sharp, or has little loss, is the plasmon at 15.40 eV.", "For light polarised along a, the ε₂ of the transitions between bands is already over 1 at 0.3 eV, the lowest energy that is looked at, so no onset is given. A clear window, in which it stays under 1 just above the plasmon, is looked for only where the plasmon lies under 5 eV.", "At 633 nm, by axis, ε is 4.7 + 7.6i along a, 13 + 16i along b and −0.18 + 18i along c. Depending on the polarisation, it reflects 31% along a, 45% along b and 52% along c, a contrast of 21 points.", "The absorption of a small sphere of it in water has no strong, clear peak between 0.5 and 5 eV, but rises to 41 μm² per μm³ by 5 eV. The sphere's plasmon needs ε₁ near −3.5 and a small ε₂.", "From 0.3 eV, the lowest energy that is looked at, to 1.27 eV, ε₁ is negative for one polarisation and positive for another, and that is the widest of several such stretches. But to count as hyperbolic it has to be larger in size than ε₂ in both, and no such range is 0.05 eV wide. Within that stretch it comes nearest at 0.80 eV, where ε is −15 + 24i along a, 11 + 31i along b and 16 + 38i along c.", "The remaining notes are on the crystal's structure and ground state.", "The crystal lies 28 meV per atom above another structure of this formula, one built by analogy with a form of LaRhGe₂, in space group Cmcm."]}, "run_times": {"this_property": ["r²SCAN single point with independent-particle optics (16 atoms, 192 k-points, 96-point k-mesh for the optics, 276 bands, k·p interpolation between the k-points): 2.1 min on 16 vCPUs (Intel Xeon)."]}}